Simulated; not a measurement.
{"series": "Ga in place of Al at the dislocations of AlP", "what_changes": "the dislocation", "about": "These values are gathered from the members' own records, and the series may have further members that aren't given here. A pair of members is compared in the methods that have both. The methods disagree on it if two put it in opposite orders, each by more than any stated margin, and it's otherwise too close to tell if one is within that margin. Signs are counted likewise. A percentage is null where the mean size is within the margin. Agreement between methods doesn't show that they're right.", "quantities": [{"quantity": "the binding energy at the best place found, with the Fermi level at mid-gap unless a note says otherwise, in eV (positive for attraction)", "methods_and_checks": ["Plane-wave PAW DFT, on periodic arrays of dislocations 1 to 4 nm apart. r²SCAN relaxed the structures, and the other methods are single points. This kind of calculation missed its small check against measurements. In Si, r²SCAN binds neutral O 44% and neutral B 90% more strongly than measured, and neutral Au 53% more weakly, though measurements average over sites. A weaker check of sites, mostly against images of nitride alloys, passed with 9 of 10: in eight cases in GaN, AlN and diamond (four from one experiment) r²SCAN puts the solute on the observed side of the core, as its size alone would, and in GaN it picks the dislocation that gathers more Al, but not the one that gathers more Mg. Binding energies in other hosts, and the charge levels, are unchecked."], "members": [{"member": "30° Shockley partial (Al core)", "note": "Its Fermi level is 55% of the way up the gap. In HSE06 the clean cell would itself take up charge at that Fermi level, so the neutral line isn't the true reference there.", "r²SCAN": 0.37, "HSE06": 0.32, "dielectric-dependent r²SCAN hybrid": 0.36}, {"member": "30° Shockley partial (P core)", "note": "In r²SCAN the clean cell would itself take up charge at that Fermi level, so the neutral line isn't the true reference there.", "r²SCAN": 0.04, "HSE06": 0.03, "dielectric-dependent r²SCAN hybrid": 0.03}], "agreement": {"margin": 0.03, "all methods": {"on_each_member's_sign": {"agree": 1, "disagree": 0, "too_close_to_tell": 1}, "on_each_pair's_order": {"agree": 1, "disagree": 0}}, "HSE06 against r²SCAN": {"on_each_member's_sign": {"agree": 1, "disagree": 0, "too_close_to_tell": 1}, "on_each_pair's_order": {"agree": 1, "disagree": 0}, "mean_difference": -0.03, "mean_absolute_difference_as_percent_of_the_mean_size": 14.6, "mean_absolute_difference_in_changes_between_members_as_percent_of_their_mean_size": 12.1}, "dielectric-dependent r²SCAN hybrid against r²SCAN": {"on_each_member's_sign": {"agree": 1, "disagree": 0, "too_close_to_tell": 1}, "on_each_pair's_order": {"agree": 1, "disagree": 0}, "mean_difference": -0.01, "mean_absolute_difference_as_percent_of_the_mean_size": 4.9, "mean_absolute_difference_in_changes_between_members_as_percent_of_their_mean_size": 0.0}}}]}